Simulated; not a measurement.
{"formula": "K3Cd2ZnF9", "space_group": "P-3m1", "property": "spin–orbit splittings at the band edges", "method": {"name": "r²SCAN with spin–orbit coupling", "program": "dft", "known_error": "In our tests on 11 semiconductors with no atom heavier than tellurium, r²SCAN's split-off energies were typically 5% under the measured ones (in Carrier and Wei, arXiv:cond-mat/0403409), while its gaps are usually too narrow, and its spin splittings have had only one test against measurement (Sakano et al., arXiv:1205.3005)."}, "notes": ["The bands, and so the gap, were made self-consistent with spin–orbit coupling, with no atom moved.", "The crystal has an inversion, which with time reversal keeps every level twofold, so no band's spins are split.", "The remaining notes are on the crystal's structure and ground state.", "The gap of a halide in r²SCAN is typically 25 to 35% too narrow, by our tests."], "values": {"r²SCAN_gap_without_the_coupling_eV": 3.96, "r²SCAN_gap_with_the_coupling_eV": 3.95, "valence_top_at": "A", "conduction_bottom_at": "Γ", "valence_spin_splitting_meV": 0, "valence_spin_splitting_coefficient_α_eV_Å": 0, "conduction_spin_splitting_meV": 0, "conduction_spin_splitting_coefficient_α_eV_Å": 0}, "structure": {"cell": {"a": 6.029, "c": 7.404}, "sites": [["K", "1a", 0, 0, 0], ["K", "2d", "1/3", "2/3", 0.3328], ["Cd", "2d", "1/3", "2/3", 0.8209], ["Zn", "1b", 0, 0, 0.5], ["F", "3e", 0.5, 0, 0], ["F", "6i", 0.1585, 0.8415, 0.6558]], "relaxed_in": "r²SCAN", "starting_structure": "a calculated one from the Alexandria database"}, "ground_state": {"method": "r²SCAN", "program": "dft", "energy_above_hull_meV_per_atom": 18, "magnetic_order": "none"}, "notes_on_the_results": {"notes": ["Without the coupling, neither edge is a threefold level that lies clear of the other bands, so no split-off energy is given."]}, "run_times": {"this_property": ["r²SCAN+SOC single point with band energies (15 atoms, 36 k-points, with a search for the band edges over many further k-points): 13 s on 16 vCPUs (Intel Xeon)."]}}